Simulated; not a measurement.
{"formula": "Sr2CaPtO6", "space_group": "P2_1/c", "property": "relaxed structure and formation energy", "method": {"name": "r²SCAN", "program": "our DFT code", "known_error": "On oxides and halides in our tests, it missed measured formation enthalpies by 0.07 eV per atom and volumes by 1% on average. Its competing phases and elements may have used any of our builds. Put on one zero, their energies agreed within 0.13 meV per atom in nine of ten, but about one magnetic run in fifty ended in another state."}, "notes": ["A learned potential took the relaxation's first steps, and DFT finished it. No distortion of lower symmetry was looked for, except any that an order of spins or orbitals brings, so the crystal may be unstable against one.", "The hull is built from a list of measured and predicted phases of these elements, in the same method. Most of those were relaxed by a learned potential and then loosely by DFT, which in a few left the potential's cell as it was.", "In our tests the cohesive energies of 22 transition metals missed by 0.4 eV per atom on average, and a compound carries its elements' errors in proportion.", "The states at the Fermi level are averaged over about 0.1 eV.", "A label such as O1 counts that element's sites, in the structure's order.", "The formation energy is relative to fcc Sr (ferromagnetic in r²SCAN, unlike the real metal; the moments lower that metal by about 8 meV per Sr atom), fcc Ca, fcc Pt and O₂ molecules.", "Our list of phases has no other structure of this formula, so none was compared.", "Without a U, r²SCAN can turn an insulating oxide or halide with moments into a metal.", "The magnetic orders were compared without spin–orbit coupling, which is strong on Pt, and can change which is lowest.", "r²SCAN can give a metal moments that are too large, or that the real one lacks, and can choose the wrong order."], "caution": "Some of these results are doubtful; see the notes after them.", "structure": {"cell": {"a": 5.76, "b": 5.857, "c": 9.974, "beta": 124.85}, "sites": [["Sr", "4e", 0.2597, 0.0439, 0.75], ["Ca", "2a", 0, 0, 0], ["Pt", "2d", 0.5, 0, 0.5], ["O", "4e", 0.1921, 0.0215, 0.2696], ["O", "4e", 0.2682, 0.6917, 0.0391], ["O", "4e", 0.3558, 0.229, 0.0436]], "relaxed_in": "r²SCAN", "before_relaxation": {"source": "a calculated one from the Alexandria database", "space_group": "P2_1/c", "cell": {"a": 5.813, "b": 5.944, "c": 10.08, "beta": 124.79}, "sites": [["Sr", "4e", 0.2603, 0.0472, 0.7496], ["Ca", "2a", 0, 0, 0], ["Pt", "2d", 0.5, 0, 0.5], ["O", "4e", 0.1865, 0.0257, 0.2691], ["O", "4e", 0.2671, 0.6904, 0.0412], ["O", "4e", 0.361, 0.2269, 0.0469]]}}, "values": {"formation_energy_eV_per_atom": -2.157, "energy_above_hull_meV_per_atom": 26, "cohesive_energy_eV_per_atom": 5.0, "band_gap_eV": 0.0, "states_at_fermi_level_per_eV_per_atom": 0.38, "unenhanced_sommerfeld_coefficient_mJ_per_K2_per_mol_of_atoms": 0.89, "density_g_per_cm3": 6.09, "volume_Å3_per_atom": 13.81, "magnetic_order": "ferromagnetic", "kind_of_order_is_decided_in_this_method": true, "net_moment_μB_per_formula_unit": 2.0, "formation_energy_with_spin_orbit_eV_per_atom": -2.18, "band_gap_with_spin_orbit_eV": 0.0, "states_at_fermi_level_with_spin_orbit_per_eV_per_atom": null, "dimensions_of_bonding": 3, "is_polar": false, "nearest_neighbours_Å": {"Pt–O": 1.95, "Ca–O": 2.25, "Sr–O": 2.53}, "neighbours": {"Sr": "8 O at 2.53 to 2.88 Å [2 more O at 3.30 to 3.35 Å]", "Ca": "6 O (2 at 2.25, 2 at 2.26 and 2 at 2.27 Å) [CaO₆ octahedron]", "Pt": "6 O at 1.95 Å [PtO₆ octahedron]", "O1": "1 Pt at 1.95 Å, 1 Ca at 2.25 Å and 2 Sr at 2.53 and 2.60 Å", "O2": "1 Pt at 1.95 Å, 1 Ca at 2.26 Å and 3 Sr (1 at 2.54, 1 at 2.77 and 1 at 2.88 Å)", "O3": "1 Pt at 1.95 Å, 1 Ca at 2.27 Å and 3 Sr (1 at 2.55, 1 at 2.76 and 1 at 2.86 Å)"}, "shortest_distances_of_other_pairs_Å": {"Sr–Pt": 3.37, "Sr–Ca": 3.37}, "lowest_mixture_of_other_formulas": [{"formula": "Sr3CaPtO6", "space_group": "R-3c", "share_of_atoms": 0.698, "formation_energy_eV_per_atom": -2.564, "structure_is_by_analogy": true}, {"formula": "Ca5Pt3O12", "space_group": "P-62m", "share_of_atoms": 0.146, "formation_energy_eV_per_atom": -2.027, "structure_is_from": "our own calculations"}, {"formula": "O2", "space_group": "C2/m", "share_of_atoms": 0.088, "formation_energy_eV_per_atom": -0.028, "structure_is_from": "the Materials Project"}, {"formula": "Sr2Pt3O9", "space_group": "I23", "share_of_atoms": 0.068, "formation_energy_eV_per_atom": -1.404, "structure_is_by_analogy": true}], "energy_above_that_mixture_meV_per_atom": 26}, "notes_on_the_results": {"notes": ["The values with spin–orbit coupling rest on a further run, with no atom moved and the spins started along c. All the others leave it out. In our tests on six compounds, our DFT code and VASP differed by 0.01 eV per atom on average in the coupling's effect on the formation energy. The states vary steeply with energy near the Fermi level, so their average can be far from the density at that level itself.", "Through its 8 O, Sr shares faces with 1 Ca and 1 Pt, edges with 4 Sr, 2 Ca and 2 Pt, and corners with 6 Sr, 1 Ca and 1 Pt. Through its 6 O, Ca shares faces with 2 Sr, edges with 4 Sr, and corners with 2 Sr and 6 Pt. Through its 6 O, Pt shares faces with 2 Sr, edges with 4 Sr, and corners with 2 Sr and 6 Ca.", "The relaxed crystal is itself among the listed phases, one from Alexandria.", "By the formula's charges, its Pt has four 5d electrons, and in an octahedron spin–orbit coupling usually leaves such an ion with no moment (J = 0). So the real crystal may well have no moments on Pt, and no order of them. In our tests K₂OsBr₆ and Ba₂YIrO₆ kept their moments even with the coupling, though both are really non-magnetic (Warzanowski et al., doi:10.1103/PhysRevB.108.125120, 2023; and Hammerath et al., arXiv:1707.06027, 2017)."]}, "run_times": {"relaxation_and_ground_state": ["The learned potential PET-MAD, first guess at the structure, which DFT may not use (20 atoms): 14 s on 4 vCPUs (AMD EPYC).", "Our DFT code, r²SCAN single point, 2 runs (20 atoms): 15 s (96 k-points, light settings) and 18 s (36 k-points, spin-polarised) on 4 vCPUs (AMD EPYC).", "Our DFT code, r²SCAN single point, 16 runs (spin-polarised): from 12 s (20 atoms, 100 k-points, light settings) to 2.1 min (80 atoms, 100 k-points) on 16 vCPUs (AMD EPYC), summing to 9.2 min.", "Our DFT code, r²SCAN relaxation, 3 runs (spin-polarised): from 30 s (20 atoms, 150 k-points, 5 steps) to 2.2 min (80 atoms, 40 k-points, 5 steps) on 16 vCPUs (AMD EPYC), summing to 4.8 min.", "Our DFT code, r²SCAN single point with band energies, 2 runs (20 atoms, 400 k-points, spin-polarised): 55 s (bands at 15 k-points) and 57 s (bands at 226 k-points) on 16 vCPUs (AMD EPYC).", "Our DFT code, r²SCAN single point with density of states (20 atoms, 64 k-points, 512-point k-mesh for the density of states, spin-polarised): 36 s on 16 vCPUs (AMD EPYC).", "Our DFT code, r²SCAN+SOC single point with density of states (20 atoms, 64 k-points, 512-point k-mesh for the density of states): 5.3 min on 16 vCPUs (AMD EPYC).", "Together these used 5.9 vCPU-hours."]}}